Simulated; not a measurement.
{"material": "amorphous Hf₀.₇Si₀.₃O₁.₄₅N₀.₃₆ on 4H-SiC", "family": "amorphous insulators on GaN and silicon carbide", "design": {"channel": "4H-SiC", "host": "Hf", "guest": "Si", "share": 0.3, "nitrogen": 0.2}, "what": "one periodic stack of amorphous Hf₀.₇Si₀.₃O₁.₄₅N₀.₃₆ and 4H-SiC(0001), with two interfaces", "formula": "Hf26C120H24N16O62Si131", "method": "Quenched from the melt with the learned potential PET-MAD, and partly relaxed in r²SCAN with the channel's inner planes held. The barriers use this stack's line-up, HSE06 edges for the channel, and dielectric-dependent PBE0 edges for the vibrating glass. The channel is two mirrored halves, whose backs are capped with hydrogen and face each other across a gap.", "check_against_measurements": {"summary": "Barriers for holes were compared with 18 photoemission values from three groups, mostly of simple oxides on GaN. A change of insulator within one group's values was 0.63 eV off, against 1.03 eV for predicting no change, but among the metal oxides alone it was hardly better than predicting no change. Barriers for electrons failed the same check (1.6 eV off, no better than no change), and oxynitrides, the interface's own dipole and the other properties are unchecked.", "properties": {"barrier for holes": {"bar": "missed, with an error in a change of 0.63 eV, where 0.5 was allowed and predicting no change gives 1.03", "least_change_taken_as_resolved": "0.65 eV"}}, "failed": {"barrier for electrons": "an error in a change of 1.63 eV, against a bar of 0.50 and 1.60 for predicting no change"}}, "known_limit": "Against 12 measured cases on GaN and SiC, ten of this method's conduction edges were within about 0.8 eV, as often high as low. MgO's was about 3 eV too low, and that of an oxide of Al and Ti 1.5 eV too high. So a change in the barrier for electrons between insulators was no better than predicting none.", "caveats": ["By our own rule, a cell is partly crystallised if its cations' strongest Bragg peak is over half a perfect crystal's. Glassy ones have 0.15 to 0.4 of it, and some lie between.", "The hybrid's gaps of these glasses can miss those of real films by about 2 eV either way. Silica's is 9.9 eV against a measured 8.9 (Afanas'ev and Stesmans, 2000), and MgO's barriers on GaN are 2.3 eV for holes and 0.1 for electrons, against a measured 1.2 and 2.8 (Supardan and colleagues, 2019)."], "against_photoemission": "This very pair wasn't compared. In the check's HfO₂ on 4H-SiC, the insulator's conduction edge over the channel's valence edge is 0.23 eV above one group's measured value, and the barrier for holes is 0.57 eV above one group's measured value. Nitrogen moves the valence edge, and this design may miss by another amount.", "quench_ps": 13.8, "partly_crystallised": false, "strongest_bragg_peak_of_the_cations": 0.281, "barriers_ev": {"electrons": 1.112, "holes": 1.024}, "r2scan_gap_at_one_k_point_ev": 3.009, "largest_force_left_ev_angstrom": 0.139, "structure_from_learned_potential": {"lattice_angstrom": [[9.228, 5.328, 0.0], [-9.228, 5.328, 0.0], [0.0, 0.0, 44.233]], "sites_fractional": [["Si", 0.0053, 0.5067, 0.6199], ["Si", 0.1639, 0.8336, 0.6194], ["Si", 0.0054, 0.0032, 0.6193], ["Si", 0.1655, 0.3358, 0.618], ["Si", 0.3367, 0.6773, 0.6168], ["Si", 0.3323, 0.1708, 0.6181], ["Si", 0.4954, 0.5102, 0.6203], ["Si", 0.6679, 0.8418, 0.6211], ["Si", 0.4999, 0.0056, 0.6196], ["Si", 0.6656, 0.3395, 0.6191], ["Si", 0.8323, 0.6705, 0.6213], ["Si", 0.8369, 0.1773, 0.6225], ["C", 0.1672, 0.6716, 0.6041], ["C", 0.3317, 0.0026, 0.6055], ["C", 0.168, 0.1697, 0.6041], ["C", 0.3313, 0.5055, 0.6047], ["C", 0.5049, 0.8425, 0.6045], ["C", 0.499, 0.3411, 0.6058], ["C", 0.6668, 0.6726, 0.6069], ["C", 0.8371, 0.0079, 0.6077], ["C", 0.6685, 0.1728, 0.6062], ["C", 0.8343, 0.5043, 0.6069], ["C", 0.998, 0.8338, 0.6053], ["C", 0.9994, 0.3379, 0.6055], ["Si", 0.1664, 0.6673, 0.5621], ["Si", 0.3327, 0.9999, 0.5626], ["Si", 0.1669, 0.1667, 0.562], ["Si", 0.3331, 0.5008, 0.5623], ["Si", 0.5013, 0.8354, 0.5623], ["Si", 0.4998, 0.335, 0.5627], ["Si", 0.6668, 0.6679, 0.5633], ["Si", 0.8338, 0.0017, 0.5636], ["Si", 0.6675, 0.1676, 0.563], ["Si", 0.8335, 0.5007, 0.5632], ["Si", 0.9993, 0.833, 0.5627], ["Si", 0.9992, 0.3337, 0.5628], ["C", 0.1667, 0.5, 0.5485], ["C", 0.3333, 0.8333, 0.5485], ["C", 0.1667, 1.0, 0.5485], ["C", 0.3333, 0.3333, 0.5485], ["C", 0.5, 0.6667, 0.5485], ["C", 0.5, 0.1667, 0.5485], ["C", 0.6667, 0.5, 0.5485], ["C", 0.8333, 0.8333, 0.5485], ["C", 0.6667, 1.0, 0.5485], ["C", 0.8333, 0.3333, 0.5485], ["C", 0.0, 0.6667, 0.5485], ["C", 0.0, 0.1667, 0.5485], ["Si", 0.1667, 0.5, 0.5057], ["Si", 0.3333, 0.8333, 0.5057], ["Si", 0.1667, 1.0, 0.5057], ["Si", 0.3333, 0.3333, 0.5057], ["Si", 0.5, 0.6667, 0.5057], ["Si", 0.5, 0.1667, 0.5057], ["Si", 0.6667, 0.5, 0.5057], ["Si", 0.8333, 0.8333, 0.5057], ["Si", 0.6667, 1.0, 0.5057], ["Si", 0.8333, 0.3333, 0.5057], ["Si", 0.0, 0.6667, 0.5057], ["Si", 0.0, 0.1667, 0.5057], ["C", 0.1667, 0.6667, 0.4914], ["C", 0.3333, 0.0, 0.4914], ["C", 0.1667, 0.1667, 0.4914], ["C", 0.3333, 0.5, 0.4914], ["C", 0.5, 0.8333, 0.4914], ["C", 0.5, 0.3333, 0.4914], ["C", 0.6667, 0.6667, 0.4914], ["C", 0.8333, 0.0, 0.4914], ["C", 0.6667, 0.1667, 0.4914], ["C", 0.8333, 0.5, 0.4914], ["C", 0.0, 0.8333, 0.4914], ["C", 0.0, 0.3333, 0.4914], ["Si", 0.1667, 0.6667, 0.4488], ["Si", 0.3333, 0.0, 0.4488], ["Si", 0.1667, 0.1667, 0.4488], ["Si", 0.3333, 0.5, 0.4488], ["Si", 0.5, 0.8333, 0.4488], ["Si", 0.5, 0.3333, 0.4488], ["Si", 0.6667, 0.6667, 0.4488], ["Si", 0.8333, 0.0, 0.4488], ["Si", 0.6667, 0.1667, 0.4488], ["Si", 0.8333, 0.5, 0.4488], ["Si", 0.0, 0.8333, 0.4488], ["Si", 0.0, 0.3333, 0.4488], ["C", 1.0, 0.5, 0.4347], ["C", 0.1667, 0.8333, 0.4347], ["C", 0.0, 0.0, 0.4347], ["C", 0.1667, 0.3333, 0.4347], ["C", 0.3333, 0.6667, 0.4347], ["C", 0.3333, 0.1667, 0.4347], ["C", 0.5, 0.5, 0.4347], ["C", 0.6667, 0.8333, 0.4347], ["C", 0.5, 1.0, 0.4347], ["C", 0.6667, 0.3333, 0.4347], ["C", 0.8333, 0.6667, 0.4347], ["C", 0.8333, 0.1667, 0.4347], ["Si", 1.0, 0.5, 0.3919], ["Si", 0.1667, 0.8333, 0.3919], ["Si", 0.0, 0.0, 0.3919], ["Si", 0.1667, 0.3333, 0.3919], ["Si", 0.3333, 0.6667, 0.3919], ["Si", 0.3333, 0.1667, 0.3919], ["Si", 0.5, 0.5, 0.3919], ["Si", 0.6667, 0.8333, 0.3919], ["Si", 0.5, 1.0, 0.3919], ["Si", 0.6667, 0.3333, 0.3919], ["Si", 0.8333, 0.6667, 0.3919], ["Si", 0.8333, 0.1667, 0.3919], ["C", 0.1667, 0.6667, 0.3776], ["C", 0.3333, 0.0, 0.3776], ["C", 0.1667, 0.1667, 0.3776], ["C", 0.3333, 0.5, 0.3776], ["C", 0.5, 0.8333, 0.3776], ["C", 0.5, 0.3333, 0.3776], ["C", 0.6667, 0.6667, 0.3776], ["C", 0.8333, 0.0, 0.3776], ["C", 0.6667, 0.1667, 0.3776], ["C", 0.8333, 0.5, 0.3776], ["C", 0.0, 0.8333, 0.3776], ["C", 0.0, 0.3333, 0.3776], ["H", 0.1667, 0.6667, 0.3534], ["H", 0.3333, 0.0, 0.3534], ["H", 0.1667, 0.1667, 0.3534], ["H", 0.3333, 0.5, 0.3534], ["H", 0.5, 0.8333, 0.3534], ["H", 0.5, 0.3333, 0.3534], ["H", 0.6667, 0.6667, 0.3534], ["H", 0.8333, 0.0, 0.3534], ["H", 0.6667, 0.1667, 0.3534], ["H", 0.8333, 0.5, 0.3534], ["H", 0.0, 0.8333, 0.3534], ["H", 0.0, 0.3333, 0.3534], ["Si", 0.9985, 0.4976, 0.9999], ["Si", 0.1692, 0.8331, 0.0], ["Si", 0.0032, 0.9969, 0.0006], ["Si", 0.1582, 0.3251, 0.0002], ["Si", 0.3319, 0.6605, 0.9983], ["Si", 0.3356, 0.1646, 0.9991], ["Si", 0.4918, 0.4919, 0.0014], ["Si", 0.6643, 0.8379, 0.9989], ["Si", 0.4978, 0.9957, 0.9978], ["Si", 0.6662, 0.335, 0.0002], ["Si", 0.8391, 0.665, 0.0017], ["Si", 0.8295, 0.1701, 0.0008], ["C", 0.1673, 0.6646, 0.013], ["C", 0.3349, 0.999, 0.0136], ["C", 0.1678, 0.1632, 0.014], ["C", 0.3281, 0.4946, 0.0142], ["C", 0.4965, 0.8302, 0.0135], ["C", 0.4994, 0.3314, 0.0145], ["C", 0.6659, 0.6653, 0.0118], ["C", 0.8349, 0.0014, 0.0132], ["C", 0.6611, 0.1651, 0.0134], ["C", 0.8327, 0.4978, 0.015], ["C", 0.0014, 0.8317, 0.0147], ["C", 0.9971, 0.3324, 0.015], ["Si", 0.1673, 0.6664, 0.0564], ["Si", 0.334, 0.9999, 0.0565], ["Si", 0.167, 0.166, 0.0568], ["Si", 0.3322, 0.4992, 0.0569], ["Si", 0.499, 0.8329, 0.0564], ["Si", 0.4997, 0.3327, 0.0572], ["Si", 0.6664, 0.6666, 0.0564], ["Si", 0.8337, 0.0005, 0.0566], ["Si", 0.6652, 0.1662, 0.0567], ["Si", 0.8332, 0.4994, 0.0574], ["Si", 0.0005, 0.8333, 0.0574], ["Si", 0.9996, 0.3334, 0.0572], ["C", 0.1667, 0.5, 0.071], ["C", 0.3333, 0.8333, 0.071], ["C", 0.1667, 1.0, 0.071], ["C", 0.3333, 0.3333, 0.071], ["C", 0.5, 0.6667, 0.071], ["C", 0.5, 0.1667, 0.071], ["C", 0.6667, 0.5, 0.071], ["C", 0.8333, 0.8333, 0.071], ["C", 0.6667, 1.0, 0.071], ["C", 0.8333, 0.3333, 0.071], ["C", 0.0, 0.6667, 0.071], ["C", 0.0, 0.1667, 0.071], ["Si", 0.1667, 0.5, 0.1138], ["Si", 0.3333, 0.8333, 0.1138], ["Si", 0.1667, 1.0, 0.1138], ["Si", 0.3333, 0.3333, 0.1138], ["Si", 0.5, 0.6667, 0.1138], ["Si", 0.5, 0.1667, 0.1138], ["Si", 0.6667, 0.5, 0.1138], ["Si", 0.8333, 0.8333, 0.1138], ["Si", 0.6667, 1.0, 0.1138], ["Si", 0.8333, 0.3333, 0.1138], ["Si", 0.0, 0.6667, 0.1138], ["Si", 0.0, 0.1667, 0.1138], ["C", 0.1667, 0.6667, 0.1281], ["C", 0.3333, 0.0, 0.1281], ["C", 0.1667, 0.1667, 0.1281], ["C", 0.3333, 0.5, 0.1281], ["C", 0.5, 0.8333, 0.1281], ["C", 0.5, 0.3333, 0.1281], ["C", 0.6667, 0.6667, 0.1281], ["C", 0.8333, 0.0, 0.1281], ["C", 0.6667, 0.1667, 0.1281], ["C", 0.8333, 0.5, 0.1281], ["C", 0.0, 0.8333, 0.1281], ["C", 0.0, 0.3333, 0.1281], ["Si", 0.1667, 0.6667, 0.1708], ["Si", 0.3333, 0.0, 0.1708], ["Si", 0.1667, 0.1667, 0.1708], ["Si", 0.3333, 0.5, 0.1708], ["Si", 0.5, 0.8333, 0.1708], ["Si", 0.5, 0.3333, 0.1708], ["Si", 0.6667, 0.6667, 0.1708], ["Si", 0.8333, 0.0, 0.1708], ["Si", 0.6667, 0.1667, 0.1708], ["Si", 0.8333, 0.5, 0.1708], ["Si", 0.0, 0.8333, 0.1708], ["Si", 0.0, 0.3333, 0.1708], ["C", 1.0, 0.5, 0.1849], ["C", 0.1667, 0.8333, 0.1849], ["C", 0.0, 0.0, 0.1849], ["C", 0.1667, 0.3333, 0.1849], ["C", 0.3333, 0.6667, 0.1849], ["C", 0.3333, 0.1667, 0.1849], ["C", 0.5, 0.5, 0.1849], ["C", 0.6667, 0.8333, 0.1849], ["C", 0.5, 1.0, 0.1849], ["C", 0.6667, 0.3333, 0.1849], ["C", 0.8333, 0.6667, 0.1849], ["C", 0.8333, 0.1667, 0.1849], ["Si", 1.0, 0.5, 0.2277], ["Si", 0.1667, 0.8333, 0.2277], ["Si", 0.0, 0.0, 0.2277], ["Si", 0.1667, 0.3333, 0.2277], ["Si", 0.3333, 0.6667, 0.2277], ["Si", 0.3333, 0.1667, 0.2277], ["Si", 0.5, 0.5, 0.2277], ["Si", 0.6667, 0.8333, 0.2277], ["Si", 0.5, 1.0, 0.2277], ["Si", 0.6667, 0.3333, 0.2277], ["Si", 0.8333, 0.6667, 0.2277], ["Si", 0.8333, 0.1667, 0.2277], ["C", 0.1667, 0.6667, 0.2419], ["C", 0.3333, 0.0, 0.2419], ["C", 0.1667, 0.1667, 0.2419], ["C", 0.3333, 0.5, 0.2419], ["C", 0.5, 0.8333, 0.2419], ["C", 0.5, 0.3333, 0.2419], ["C", 0.6667, 0.6667, 0.2419], ["C", 0.8333, 0.0, 0.2419], ["C", 0.6667, 0.1667, 0.2419], ["C", 0.8333, 0.5, 0.2419], ["C", 0.0, 0.8333, 0.2419], ["C", 0.0, 0.3333, 0.2419], ["H", 0.1667, 0.6667, 0.2661], ["H", 0.3333, 0.0, 0.2661], ["H", 0.1667, 0.1667, 0.2661], ["H", 0.3333, 0.5, 0.2661], ["H", 0.5, 0.8333, 0.2661], ["H", 0.5, 0.3333, 0.2661], ["H", 0.6667, 0.6667, 0.2661], ["H", 0.8333, 0.0, 0.2661], ["H", 0.6667, 0.1667, 0.2661], ["H", 0.8333, 0.5, 0.2661], ["H", 0.0, 0.8333, 0.2661], ["H", 0.0, 0.3333, 0.2661], ["O", 0.3468, 0.3332, 0.9098], ["O", 0.4854, 0.4918, 0.8584], ["O", 0.1499, 0.7794, 0.7126], ["O", 0.4853, 0.4836, 0.9628], ["O", 0.3135, 0.792, 0.9104], ["Hf", 0.2662, 0.8854, 0.7515], ["O", 0.2489, 0.1611, 0.7252], ["O", 0.0251, 0.52, 0.6565], ["N", 0.2688, 0.7006, 0.7651], ["O", 0.1649, 0.5062, 0.9025], ["O", 0.1804, 0.2685, 0.7713], ["O", 0.6572, 0.8526, 0.6578], ["Si", 0.4018, 0.6792, 0.7471], ["Hf", 0.3429, 0.089, 0.8107], ["N", 0.6609, 0.5224, 0.9118], ["Hf", 0.3915, 0.3538, 0.7447], ["Hf", 0.991, 0.3316, 0.8731], ["O", 0.1611, 0.3176, 0.6539], ["N", 0.202, 0.9959, 0.8945], ["N", 0.6111, 0.3736, 0.7514], ["Si", 0.6961, 0.9227, 0.7747], ["N", 0.6829, 0.7479, 0.8667], ["O", 0.3011, 0.3883, 0.7033], ["Hf", 0.2644, 0.3662, 0.8107], ["N", 0.2631, 0.8724, 0.8201], ["Si", 0.1643, 0.6563, 0.8984], ["Hf", 0.7006, 0.4482, 0.7084], ["N", 0.4335, 0.3347, 0.7981], ["O", 0.7092, 0.0879, 0.7744], ["Hf", 0.1925, 0.1852, 0.8811], ["O", 0.7656, 0.2043, 0.8563], ["O", 0.6896, 0.5893, 0.798], ["N", 0.659, 0.8404, 0.9602], ["O", 0.4027, 0.5372, 0.7602], ["O", 0.335, 0.6428, 0.9609], ["Hf", 0.9432, 0.1225, 0.9413], ["O", 0.0135, 0.4323, 0.8315], ["O", 0.563, 0.8237, 0.7515], ["O", 0.8695, 0.8311, 0.914], ["N", 0.4963, 0.0223, 0.6587], ["O", 0.3453, 0.1736, 0.6567], ["Si", 0.581, 0.588, 0.8867], ["Hf", 0.3178, 0.9206, 0.8683], ["Hf", 0.9951, 0.8039, 0.6878], ["O", 0.1707, 0.689, 0.8626], ["O", 0.0294, 0.6718, 0.913], ["Hf", 0.5722, 0.6581, 0.8255], ["O", 0.1509, 0.8163, 0.6568], ["O", 0.7069, 0.3412, 0.8046], ["O", 0.0043, 0.639, 0.784], ["N", 0.0494, 0.217, 0.9039], ["O", 0.5, 0.9839, 0.9605], ["O", 0.4399, 0.9588, 0.7219], ["Hf", 0.9879, 0.5111, 0.7446], ["O", 0.9444, 0.0075, 0.8659], ["Si", 0.4363, 0.54, 0.6916], ["Si", 0.9861, 0.0218, 0.8297], ["Hf", 0.1465, 0.1802, 0.6865], ["N", 0.4066, 0.6765, 0.7063], ["Si", 0.6036, 0.1514, 0.8714], ["O", 0.011, 0.9927, 0.9623], ["O", 0.4332, 0.0781, 0.7709], ["O", 0.7505, 0.9818, 0.9082], ["O", 0.1687, 0.1103, 0.8302], ["O", 0.8871, 0.3866, 0.9018], ["O", 0.5018, 0.6465, 0.9133], ["O", 0.3469, 0.5842, 0.8177], ["N", 0.8444, 0.9151, 0.7642], ["Hf", 0.1898, 0.6487, 0.6839], ["Hf", 0.5284, 0.8736, 0.9278], ["O", 0.8788, 0.6312, 0.7221], ["Si", 0.6167, 0.411, 0.7897], ["Hf", 0.8439, 0.2631, 0.8075], ["Hf", 0.9148, 0.776, 0.7813], ["O", 0.033, 0.0026, 0.6557], ["O", 0.3581, 0.1754, 0.9624], ["Hf", 0.0727, 0.8757, 0.9291], ["O", 0.0086, 0.9669, 0.7094], ["N", 0.8129, 0.3323, 0.7163], ["Hf", 0.5006, 0.3041, 0.9308], ["O", 0.5605, 0.527, 0.7112], ["O", 0.965, 0.3632, 0.7728], ["O", 0.5915, 0.234, 0.9019], ["O", 0.6393, 0.8509, 0.8079], ["O", 0.6704, 0.3541, 0.9622], ["N", 0.136, 0.3074, 0.962], ["O", 0.1132, 0.5023, 0.7149], ["Hf", 0.5416, 0.8927, 0.688], ["O", 0.1689, 0.845, 0.9635], ["O", 0.8229, 0.1793, 0.9639], ["Si", 0.8057, 0.8914, 0.8868], ["Hf", 0.8454, 0.4874, 0.9318], ["O", 0.8347, 0.6722, 0.6587], ["Hf", 0.6704, 0.6668, 0.9465], ["Si", 0.853, 0.2136, 0.6973], ["O", 0.3482, 0.7026, 0.6532], ["Hf", 0.1798, 0.6586, 0.8113], ["O", 0.9922, 0.2007, 0.7089], ["O", 0.9802, 0.4947, 0.9635], ["O", 0.1756, 0.3282, 0.8528], ["Si", 0.4926, 0.1724, 0.6698], ["O", 0.9251, 0.8552, 0.8212], ["O", 0.7067, 0.0633, 0.7094], ["Hf", 0.6043, 0.1499, 0.7408], ["O", 0.4811, 0.5283, 0.6569], ["O", 0.6385, 0.3274, 0.657], ["N", 0.1184, 0.942, 0.7695], ["O", 0.5276, 0.9814, 0.8849], ["Hf", 0.0489, 0.071, 0.7507], ["N", 0.4659, 0.1264, 0.8476], ["O", 0.8477, 0.6649, 0.9634], ["Hf", 0.2759, 0.4579, 0.9343], ["O", 0.8422, 0.1982, 0.6598], ["O", 0.9376, 0.1285, 0.8148], ["O", 0.5157, 0.2208, 0.7045]]}, "structure_after_r2scan": {"lattice_angstrom": [[9.228, 5.328, 0.0], [-9.228, 5.328, 0.0], [0.0, 0.0, 44.233]], "sites_fractional": [["Si", 0.0035, 0.5033, 0.6199], ["Si", 0.1627, 0.831, 0.6198], ["Si", 0.0038, 0.0007, 0.6191], ["Si", 0.1647, 0.333, 0.6188], ["Si", 0.3364, 0.6749, 0.6172], ["Si", 0.3315, 0.168, 0.6181], ["Si", 0.4952, 0.5066, 0.6203], ["Si", 0.6674, 0.8388, 0.6207], ["Si", 0.4988, 0.0024, 0.6194], ["Si", 0.6647, 0.3363, 0.6194], ["Si", 0.831, 0.6676, 0.6211], ["Si", 0.8359, 0.1734, 0.6223], ["C", 0.1666, 0.669, 0.6044], ["C", 0.3305, 0.0001, 0.6055], ["C", 0.1675, 0.168, 0.6043], ["C", 0.3307, 0.5031, 0.605], ["C", 0.5038, 0.8397, 0.6045], ["C", 0.4987, 0.3384, 0.606], ["C", 0.6658, 0.6697, 0.6067], ["C", 0.836, 0.0052, 0.6073], ["C", 0.6679, 0.1704, 0.6063], ["C", 0.833, 0.5015, 0.6069], ["C", 0.9972, 0.8315, 0.6053], ["C", 0.9989, 0.3352, 0.6057], ["Si", 0.1663, 0.6669, 0.5623], ["Si", 0.3323, 0.9993, 0.5627], ["Si", 0.1669, 0.1666, 0.5622], ["Si", 0.3327, 0.5003, 0.5625], ["Si", 0.5011, 0.8349, 0.5623], ["Si", 0.4997, 0.3346, 0.5628], ["Si", 0.6667, 0.6674, 0.5633], ["Si", 0.8337, 0.0013, 0.5636], ["Si", 0.6675, 0.1673, 0.5631], ["Si", 0.8332, 0.5001, 0.5632], ["Si", 0.9992, 0.8325, 0.5628], ["Si", 0.9993, 0.3333, 0.563], ["C", 0.1667, 0.5, 0.5485], ["C", 0.3333, 0.8333, 0.5485], ["C", 0.1667, 1.0, 0.5485], ["C", 0.3333, 0.3333, 0.5485], ["C", 0.5, 0.6667, 0.5485], ["C", 0.5, 0.1667, 0.5485], ["C", 0.6667, 0.5, 0.5485], ["C", 0.8333, 0.8333, 0.5485], ["C", 0.6667, 1.0, 0.5485], ["C", 0.8333, 0.3333, 0.5485], ["C", 0.0, 0.6667, 0.5485], ["C", 0.0, 0.1667, 0.5485], ["Si", 0.1667, 0.5, 0.5057], ["Si", 0.3333, 0.8333, 0.5057], ["Si", 0.1667, 1.0, 0.5057], ["Si", 0.3333, 0.3333, 0.5057], ["Si", 0.5, 0.6667, 0.5057], ["Si", 0.5, 0.1667, 0.5057], ["Si", 0.6667, 0.5, 0.5057], ["Si", 0.8333, 0.8333, 0.5057], ["Si", 0.6667, 1.0, 0.5057], ["Si", 0.8333, 0.3333, 0.5057], ["Si", 0.0, 0.6667, 0.5057], ["Si", 0.0, 0.1667, 0.5057], ["C", 0.1667, 0.6667, 0.4914], ["C", 0.3333, 0.0, 0.4914], ["C", 0.1667, 0.1667, 0.4914], ["C", 0.3333, 0.5, 0.4914], ["C", 0.5, 0.8333, 0.4914], ["C", 0.5, 0.3333, 0.4914], ["C", 0.6667, 0.6667, 0.4914], ["C", 0.8333, 0.0, 0.4914], ["C", 0.6667, 0.1667, 0.4914], ["C", 0.8333, 0.5, 0.4914], ["C", 0.0, 0.8333, 0.4914], ["C", 0.0, 0.3333, 0.4914], ["Si", 0.1667, 0.6667, 0.4488], ["Si", 0.3333, 0.0, 0.4488], ["Si", 0.1667, 0.1667, 0.4488], ["Si", 0.3333, 0.5, 0.4488], ["Si", 0.5, 0.8333, 0.4488], ["Si", 0.5, 0.3333, 0.4488], ["Si", 0.6667, 0.6667, 0.4488], ["Si", 0.8333, 0.0, 0.4488], ["Si", 0.6667, 0.1667, 0.4488], ["Si", 0.8333, 0.5, 0.4488], ["Si", 0.0, 0.8333, 0.4488], ["Si", 0.0, 0.3333, 0.4488], ["C", 1.0, 0.5, 0.4347], ["C", 0.1667, 0.8333, 0.4347], ["C", 0.0, 0.0, 0.4347], ["C", 0.1667, 0.3333, 0.4347], ["C", 0.3333, 0.6667, 0.4347], ["C", 0.3333, 0.1667, 0.4347], ["C", 0.5, 0.5, 0.4347], ["C", 0.6667, 0.8333, 0.4347], ["C", 0.5, 1.0, 0.4347], ["C", 0.6667, 0.3333, 0.4347], ["C", 0.8333, 0.6667, 0.4347], ["C", 0.8333, 0.1667, 0.4347], ["Si", 1.0, 0.5, 0.3919], ["Si", 0.1667, 0.8333, 0.3919], ["Si", 0.0, 0.0, 0.3919], ["Si", 0.1667, 0.3333, 0.3919], ["Si", 0.3333, 0.6667, 0.3919], ["Si", 0.3333, 0.1667, 0.3919], ["Si", 0.5, 0.5, 0.3919], ["Si", 0.6667, 0.8333, 0.3919], ["Si", 0.5, 1.0, 0.3919], ["Si", 0.6667, 0.3333, 0.3919], ["Si", 0.8333, 0.6667, 0.3919], ["Si", 0.8333, 0.1667, 0.3919], ["C", 0.1667, 0.6667, 0.3776], ["C", 0.3333, 0.0, 0.3776], ["C", 0.1667, 0.1667, 0.3776], ["C", 0.3333, 0.5, 0.3776], ["C", 0.5, 0.8333, 0.3776], ["C", 0.5, 0.3333, 0.3776], ["C", 0.6667, 0.6667, 0.3776], ["C", 0.8333, 0.0, 0.3776], ["C", 0.6667, 0.1667, 0.3776], ["C", 0.8333, 0.5, 0.3776], ["C", 0.0, 0.8333, 0.3776], ["C", 0.0, 0.3333, 0.3776], ["H", 0.1667, 0.6667, 0.3534], ["H", 0.3333, 0.0, 0.3534], ["H", 0.1667, 0.1667, 0.3534], ["H", 0.3333, 0.5, 0.3534], ["H", 0.5, 0.8333, 0.3534], ["H", 0.5, 0.3333, 0.3534], ["H", 0.6667, 0.6667, 0.3534], ["H", 0.8333, 0.0, 0.3534], ["H", 0.6667, 0.1667, 0.3534], ["H", 0.8333, 0.5, 0.3534], ["H", 0.0, 0.8333, 0.3534], ["H", 0.0, 0.3333, 0.3534], ["Si", 0.9989, 0.4961, 1.0], ["Si", 0.17, 0.8318, 0.0001], ["Si", 0.004, 0.9956, 0.0006], ["Si", 0.1599, 0.3246, 0.0002], ["Si", 0.3332, 0.6597, 0.9982], ["Si", 0.3366, 0.1633, 0.9994], ["Si", 0.4934, 0.4906, 0.0012], ["Si", 0.6652, 0.8357, 0.9987], ["Si", 0.4986, 0.9942, 0.9977], ["Si", 0.6671, 0.3331, 0.0003], ["Si", 0.8403, 0.6631, 0.0016], ["Si", 0.8305, 0.1683, 0.0005], ["C", 0.1681, 0.6634, 0.013], ["C", 0.3357, 0.9976, 0.0137], ["C", 0.1686, 0.1621, 0.0141], ["C", 0.3299, 0.494, 0.0141], ["C", 0.4976, 0.8291, 0.0135], ["C", 0.5005, 0.3304, 0.0147], ["C", 0.6672, 0.6636, 0.012], ["C", 0.8357, 0.9999, 0.0132], ["C", 0.6624, 0.1637, 0.0134], ["C", 0.8335, 0.4964, 0.0151], ["C", 0.0021, 0.8305, 0.0148], ["C", 0.998, 0.331, 0.015], ["Si", 0.1675, 0.6661, 0.0563], ["Si", 0.3342, 0.9996, 0.0565], ["Si", 0.1671, 0.1658, 0.0568], ["Si", 0.3322, 0.4989, 0.0568], ["Si", 0.499, 0.8327, 0.0563], ["Si", 0.4998, 0.3325, 0.0571], ["Si", 0.6666, 0.6663, 0.0564], ["Si", 0.8339, 0.0003, 0.0565], ["Si", 0.6653, 0.1659, 0.0565], ["Si", 0.8333, 0.4991, 0.0573], ["Si", 0.0006, 0.8331, 0.0573], ["Si", 0.9997, 0.3331, 0.0571], ["C", 0.1667, 0.5, 0.071], ["C", 0.3333, 0.8333, 0.071], ["C", 0.1667, 1.0, 0.071], ["C", 0.3333, 0.3333, 0.071], ["C", 0.5, 0.6667, 0.071], ["C", 0.5, 0.1667, 0.071], ["C", 0.6667, 0.5, 0.071], ["C", 0.8333, 0.8333, 0.071], ["C", 0.6667, 1.0, 0.071], ["C", 0.8333, 0.3333, 0.071], ["C", 0.0, 0.6667, 0.071], ["C", 0.0, 0.1667, 0.071], ["Si", 0.1667, 0.5, 0.1138], ["Si", 0.3333, 0.8333, 0.1138], ["Si", 0.1667, 1.0, 0.1138], ["Si", 0.3333, 0.3333, 0.1138], ["Si", 0.5, 0.6667, 0.1138], ["Si", 0.5, 0.1667, 0.1138], ["Si", 0.6667, 0.5, 0.1138], ["Si", 0.8333, 0.8333, 0.1138], ["Si", 0.6667, 1.0, 0.1138], ["Si", 0.8333, 0.3333, 0.1138], ["Si", 0.0, 0.6667, 0.1138], ["Si", 0.0, 0.1667, 0.1138], ["C", 0.1667, 0.6667, 0.1281], ["C", 0.3333, 0.0, 0.1281], ["C", 0.1667, 0.1667, 0.1281], ["C", 0.3333, 0.5, 0.1281], ["C", 0.5, 0.8333, 0.1281], ["C", 0.5, 0.3333, 0.1281], ["C", 0.6667, 0.6667, 0.1281], ["C", 0.8333, 0.0, 0.1281], ["C", 0.6667, 0.1667, 0.1281], ["C", 0.8333, 0.5, 0.1281], ["C", 0.0, 0.8333, 0.1281], ["C", 0.0, 0.3333, 0.1281], ["Si", 0.1667, 0.6667, 0.1708], ["Si", 0.3333, 0.0, 0.1708], ["Si", 0.1667, 0.1667, 0.1708], ["Si", 0.3333, 0.5, 0.1708], ["Si", 0.5, 0.8333, 0.1708], ["Si", 0.5, 0.3333, 0.1708], ["Si", 0.6667, 0.6667, 0.1708], ["Si", 0.8333, 0.0, 0.1708], ["Si", 0.6667, 0.1667, 0.1708], ["Si", 0.8333, 0.5, 0.1708], ["Si", 0.0, 0.8333, 0.1708], ["Si", 0.0, 0.3333, 0.1708], ["C", 1.0, 0.5, 0.1849], ["C", 0.1667, 0.8333, 0.1849], ["C", 0.0, 0.0, 0.1849], ["C", 0.1667, 0.3333, 0.1849], ["C", 0.3333, 0.6667, 0.1849], ["C", 0.3333, 0.1667, 0.1849], ["C", 0.5, 0.5, 0.1849], ["C", 0.6667, 0.8333, 0.1849], ["C", 0.5, 1.0, 0.1849], ["C", 0.6667, 0.3333, 0.1849], ["C", 0.8333, 0.6667, 0.1849], ["C", 0.8333, 0.1667, 0.1849], ["Si", 1.0, 0.5, 0.2277], ["Si", 0.1667, 0.8333, 0.2277], ["Si", 0.0, 0.0, 0.2277], ["Si", 0.1667, 0.3333, 0.2277], ["Si", 0.3333, 0.6667, 0.2277], ["Si", 0.3333, 0.1667, 0.2277], ["Si", 0.5, 0.5, 0.2277], ["Si", 0.6667, 0.8333, 0.2277], ["Si", 0.5, 1.0, 0.2277], ["Si", 0.6667, 0.3333, 0.2277], ["Si", 0.8333, 0.6667, 0.2277], ["Si", 0.8333, 0.1667, 0.2277], ["C", 0.1667, 0.6667, 0.2419], ["C", 0.3333, 0.0, 0.2419], ["C", 0.1667, 0.1667, 0.2419], ["C", 0.3333, 0.5, 0.2419], ["C", 0.5, 0.8333, 0.2419], ["C", 0.5, 0.3333, 0.2419], ["C", 0.6667, 0.6667, 0.2419], ["C", 0.8333, 0.0, 0.2419], ["C", 0.6667, 0.1667, 0.2419], ["C", 0.8333, 0.5, 0.2419], ["C", 0.0, 0.8333, 0.2419], ["C", 0.0, 0.3333, 0.2419], ["H", 0.1667, 0.6667, 0.2661], ["H", 0.3333, 0.0, 0.2661], ["H", 0.1667, 0.1667, 0.2661], ["H", 0.3333, 0.5, 0.2661], ["H", 0.5, 0.8333, 0.2661], ["H", 0.5, 0.3333, 0.2661], ["H", 0.6667, 0.6667, 0.2661], ["H", 0.8333, 0.0, 0.2661], ["H", 0.6667, 0.1667, 0.2661], ["H", 0.8333, 0.5, 0.2661], ["H", 0.0, 0.8333, 0.2661], ["H", 0.0, 0.3333, 0.2661], ["O", 0.3493, 0.3261, 0.9101], ["O", 0.4899, 0.4816, 0.8588], ["O", 0.1468, 0.7574, 0.7131], ["O", 0.4876, 0.4815, 0.9629], ["O", 0.3155, 0.7844, 0.9101], ["Hf", 0.2651, 0.8674, 0.7515], ["O", 0.2448, 0.1422, 0.7245], ["O", 0.0205, 0.5138, 0.6567], ["N", 0.2631, 0.6783, 0.7643], ["O", 0.1723, 0.5007, 0.9028], ["O", 0.1802, 0.2487, 0.7707], ["O", 0.6578, 0.8477, 0.6575], ["Si", 0.3999, 0.66, 0.7472], ["Hf", 0.3446, 0.0738, 0.8107], ["N", 0.6647, 0.5154, 0.9124], ["Hf", 0.3903, 0.3331, 0.7442], ["Hf", 0.9963, 0.3238, 0.8726], ["O", 0.1612, 0.3152, 0.6548], ["N", 0.205, 0.9884, 0.8951], ["N", 0.6104, 0.3574, 0.7513], ["Si", 0.6954, 0.9048, 0.775], ["N", 0.6869, 0.7384, 0.8666], ["O", 0.3067, 0.3726, 0.7032], ["Hf", 0.2638, 0.3517, 0.8096], ["N", 0.2684, 0.8585, 0.8206], ["Si", 0.1651, 0.6476, 0.8987], ["Hf", 0.7015, 0.4333, 0.7083], ["N", 0.4346, 0.3214, 0.7984], ["O", 0.7106, 0.071, 0.7741], ["Hf", 0.1967, 0.1768, 0.8808], ["O", 0.7688, 0.1964, 0.8566], ["O", 0.6917, 0.5729, 0.7984], ["N", 0.6601, 0.8362, 0.9603], ["O", 0.3996, 0.5168, 0.7601], ["O", 0.3385, 0.6409, 0.961], ["Hf", 0.9519, 0.1252, 0.9415], ["O", 0.0181, 0.4199, 0.8306], ["O", 0.559, 0.8051, 0.7528], ["O", 0.8681, 0.8209, 0.9145], ["N", 0.4948, 0.0158, 0.6585], ["O", 0.3444, 0.1681, 0.6568], ["Si", 0.5865, 0.5802, 0.8867], ["Hf", 0.3204, 0.9108, 0.8686], ["Hf", 0.9919, 0.786, 0.6881], ["O", 0.1668, 0.6765, 0.8629], ["O", 0.0317, 0.6647, 0.9138], ["Hf", 0.5737, 0.643, 0.8254], ["O", 0.1491, 0.8107, 0.6571], ["O", 0.7061, 0.3229, 0.8041], ["O", 0.0077, 0.6248, 0.7843], ["N", 0.0527, 0.209, 0.9034], ["O", 0.5011, 0.9815, 0.9605], ["O", 0.4371, 0.9422, 0.7217], ["Hf", 0.9941, 0.4981, 0.7444], ["O", 0.9498, 0.9969, 0.8665], ["Si", 0.4399, 0.5271, 0.692], ["Si", 0.988, 0.0073, 0.8301], ["Hf", 0.1449, 0.1692, 0.686], ["N", 0.4064, 0.6603, 0.7065], ["Si", 0.6067, 0.1444, 0.8718], ["O", 0.0118, 0.9906, 0.9623], ["O", 0.4323, 0.0608, 0.771], ["O", 0.7526, 0.9738, 0.908], ["O", 0.1701, 0.0954, 0.8303], ["O", 0.8962, 0.3822, 0.9016], ["O", 0.5076, 0.6419, 0.9132], ["O", 0.3478, 0.5703, 0.8176], ["N", 0.8426, 0.8948, 0.7645], ["Hf", 0.1875, 0.6312, 0.684], ["Hf", 0.5313, 0.8696, 0.9281], ["O", 0.8795, 0.6127, 0.7219], ["Si", 0.6167, 0.3948, 0.7895], ["Hf", 0.8453, 0.2473, 0.8069], ["Hf", 0.9148, 0.7582, 0.7822], ["O", 0.0304, 0.9996, 0.6554], ["O", 0.359, 0.1727, 0.9628], ["Hf", 0.0727, 0.8679, 0.9292], ["O", 0.0059, 0.9484, 0.7091], ["N", 0.8122, 0.3164, 0.7169], ["Hf", 0.5019, 0.2957, 0.9308], ["O", 0.5653, 0.5158, 0.7111], ["O", 0.9678, 0.3488, 0.7727], ["O", 0.6001, 0.2301, 0.9024], ["O", 0.6402, 0.8366, 0.8087], ["O", 0.6707, 0.3506, 0.9625], ["N", 0.1404, 0.3066, 0.9619], ["O", 0.113, 0.4819, 0.7141], ["Hf", 0.536, 0.8798, 0.6869], ["O", 0.1706, 0.8419, 0.9637], ["O", 0.8248, 0.1752, 0.9636], ["Si", 0.8072, 0.8831, 0.8868], ["Hf", 0.8461, 0.4781, 0.9313], ["O", 0.8324, 0.666, 0.6584], ["Hf", 0.6762, 0.6658, 0.9461], ["Si", 0.85, 0.1986, 0.6972], ["O", 0.3506, 0.7015, 0.6538], ["Hf", 0.1821, 0.6433, 0.8117], ["O", 0.9875, 0.1827, 0.7086], ["O", 0.9808, 0.4899, 0.9636], ["O", 0.1795, 0.3171, 0.8522], ["Si", 0.4902, 0.164, 0.67], ["O", 0.9271, 0.8404, 0.8218], ["O", 0.7028, 0.0476, 0.7087], ["Hf", 0.603, 0.1336, 0.7407], ["O", 0.4821, 0.5202, 0.6569], ["O", 0.6362, 0.3204, 0.6575], ["N", 0.1169, 0.9242, 0.7695], ["O", 0.5311, 0.9757, 0.8857], ["Hf", 0.046, 0.0515, 0.7502], ["N", 0.4655, 0.1157, 0.8486], ["O", 0.8502, 0.6614, 0.9636], ["Hf", 0.2848, 0.4559, 0.9344], ["O", 0.8411, 0.1898, 0.6597], ["O", 0.9382, 0.1139, 0.8154], ["O", 0.5126, 0.2067, 0.7051]]}, "definitions": "The barrier for holes is the channel's valence edge less the insulator's, and that for electrons is the insulator's conduction edge less the channel's. By our own rule, the glass's valence edge passes over one filled level for every 20 anions, which in oxides usually puts it 0.2 to 0.7 eV under the highest, and with nitrogen can put it further. Its conduction edge passes over up to as many empty levels that are spread over fewer than ten atoms.", "run_times": ["r²SCAN and HSE06 on the channel's crystal (8 atoms): 8 s on 16 vCPUs (Intel Xeon).", "melt, quench and vibrations of the glass with PET-MAD, 6 runs (104 atoms): 2,120 to 2,513 s each on 4 vCPUs (AMD EPYC).", "r²SCAN relaxation of the glass in the DFT code, 6 runs (104 atoms): 270 to 1,382 s each on 16 vCPUs (Intel Xeon).", "levels of the glass in the DFT code, once with HSE06 and twice with dielectric-dependent PBE0, 6 runs (104 atoms): 652 to 1,276 s each on 16 vCPUs (Intel Xeon).", "melt and quench of the insulator on the channel with PET-MAD, 10 runs (283 atoms): 1,268 to 1,896 s each on 16 vCPUs (AMD EPYC).", "r²SCAN relaxation of the stack in the DFT code, 10 runs (379 atoms): 259 to 612 s each on 16 vCPUs (Intel Xeon)."]}